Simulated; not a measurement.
{"formula": "Na2CdSnS4", "space_group": "I-4", "property": "the band gap in LAK, TASK, mTASK or HLE17, semilocal stand-ins for a hybrid", "method": {"name": "a meta-GGA made for gaps, starting from the crystal as relaxed in r²SCAN+rVV10", "program": "VASP 6.6.1", "settings": {"functional": "mTASK"}, "run_in": "mTASK", "in_general": "Each meta-GGA is self-consistent on the ground state's structure and magnetic order, without spin–orbit coupling. Against measured gaps, our mean signed errors for s–p semiconductors and for insulators over 4.5 eV were: TASK +0.1 and −0.5 eV, mTASK +0.4 and +0.5, LAK −0.2 and −2.4, HLE17 −0.3 and −1.7, and r²SCAN −0.6 and −2.5. All were low for oxides with empty d shells, and TASK averaged −0.7 in oxides and fluorides. VASP gives the levels, and our own scripts find the band edges. Any check in GPAW calls Libxc through a wrapper of our own for LAK and HLE17, and makes some of its PAW files afresh."}, "values": {"band_gap_in_mTASK_in_eV": 3.82, "excess_of_the_least_direct_gap_over_the_band_gap_in_mTASK_in_eV": 0}, "structure": {"cell": {"a": 6.538, "c": 9.685}, "sites": [["Na", "2a", 0, 0, 0], ["Na", "2c", 0, 0.5, 0.25], ["Cd", "2b", 0, 0, 0.5], ["Sn", "2d", 0, 0.5, 0.75], ["S", "8g", 0.2122, 0.2657, 0.6243]], "relaxed_in": "r²SCAN+rVV10", "starting_structure": "a calculated one from the Materials Project"}, "notes_on_the_results": {"notes": ["Band gap in mTASK, by VASP, on the structure that r²SCAN+rVV10 gave: 3.82 eV, direct, at Γ.", "Band gap in r²SCAN+rVV10 itself, by our DFT code in the ground state: 2.37 eV, direct, at Γ."]}, "run_times": {"this_calculation": ["VASP, mTASK ground state and band-edge search (8 atoms, 48 k-points): 3.5 min on 16 vCPUs (AMD EPYC)."]}}